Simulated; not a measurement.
{"formula": "MnW3(PO4)6", "space_group": "R3", "property": "Bader charges", "method": {"name": "r²SCAN+U (U = 1.7 eV on Mn and 3 eV on W), with Bader's analysis of the density", "program": "our DFT code", "known_error": "In our tests on over 100 crystals, our DFT code's and VASP's mean charges of an element differed by 0.01 e in the median, and by about 0.3 e at most, in perchlorates, where our DFT code's match a calculation with all the electrons."}, "notes": ["Sites are numbered by element in the order of the structure's list, and are given only where an element's atoms differ by 0.05 e or more.", "A Bader charge is not an oxidation state: in a salt it's usually smaller, and in an alloy it also counts how the atoms share the space.", "Our own script averages the atoms' charges, and gives any maximum of the density on a bond between two like atoms of a non-metal or metalloid to those atoms.", "The values leave out spin–orbit coupling.", "The remaining notes are on the crystal's structure and ground state.", "The gap in r²SCAN+U may be too narrow, but a U on Mo or W can also open a gap in a crystal that is really a metal.", "The magnetic orders were compared without spin–orbit coupling, which is strong on W, and can change which is lowest.", "r²SCAN+U can choose the wrong magnetic order, or give one to a crystal that really has none."], "caution": "The crystal's structure or ground state is in some doubt; see the notes after the results.", "structure": {"cell": {"a": 8.628, "c": 21.889}, "sites": [["Mn", "3a", 0, 0, -0.0012], ["W", "3a", 0, 0, 0.2185], ["W", "3a", 0, 0, 0.5023], ["W", "3a", 0, 0, 0.7174], ["P", "9b", 0.0474, 0.385, 0.7758], ["P", "9b", 0.0548, 0.6731, 0.2778], ["O", "9b", -0.0277, 0.8114, 0.554], ["O", "9b", 0.0511, 0.2091, 0.7673], ["O", "9b", 0.0124, 0.8257, 0.2712], ["O", "9b", 0.0698, 0.227, 0.0568], ["O", "9b", 0.1488, 0.4684, 0.8361], ["O", "9b", 0.1426, 0.4898, 0.1223], ["O", "9b", 0.1754, 0.7401, 0.6127], ["O", "9b", 0.1787, 0.7218, 0.3344]], "relaxed_in": "r²SCAN+U (U = 1.7 eV on Mn and 3 eV on W)", "starting_structure": "a calculated one from the Materials Project"}, "values": {"mean_charges_e": {"Mn": 1.7, "W": 3.15, "P": 3.9, "O": -1.44}, "charges_of_unlike_sites_e": {"W1": 3.06, "W2": 3.32, "W3": 3.06, "O1": -1.4, "O2": -1.43, "O3": -1.42, "O4": -1.53, "O5": -1.44, "O6": -1.36, "O7": -1.51, "O8": -1.43}, "mean_basin_volumes_Å3": {"Mn": 9.5, "W": 9.2, "P": 2.8, "O": 16.2}}, "ground_state": {"method": "r²SCAN+U", "program": "our DFT code", "energy_above_hull_meV_per_atom": 16, "magnetic_order": "ferromagnetic", "kind_of_order_is_decided_in_this_method": false}, "notes_on_the_results": {"notes": ["The basins leave out 6% of the cell, where the density is under 0.001 electrons per bohr³.", "The remaining notes are on the crystal's structure and ground state.", "The magnetic order is undecided, since the lowest states are too close to rank with confidence.", "The gap depends on the order: in r²SCAN+U and on the same k-points, another state, with opposed spins and no net moment, has a gap that is 0.12 eV wider."]}, "run_times": {"this_property": ["Our DFT code, r²SCAN+U single point with Bader charges (34 atoms, 256 k-points, spin-polarised): 2.0 min on 16 vCPUs (AMD EPYC)."]}}